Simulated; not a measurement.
{"formula": "NbFeRhPt", "space_group": "Pmmm", "property": "relaxed structure and formation energy", "method": {"name": "r²SCAN", "program": "dft", "known_error": "On magnetic metals in our tests, it missed measured formation enthalpies by 0.08 eV per atom and volumes by 2% on average. Its competing phases and elements may have used any of our builds. Put on one zero, their energies agreed within 0.13 meV per atom in nine of ten, but about one magnetic run in fifty ended in another state."}, "notes": ["A learned potential took the relaxation's first steps, and DFT finished it. No distortion of lower symmetry was looked for, except any that an order of spins or orbitals brings, so the crystal may be unstable against one.", "The values with spin–orbit coupling rest on a further run, with no atom moved and the spins started along c. All the others leave it out.", "The hull is built from a list of measured and predicted phases of these elements, in the same method. Most of those were relaxed by a learned potential and then loosely by DFT, which in a few left the potential's cell as it was.", "In our tests the cohesive energies of 22 transition metals missed by 0.4 eV per atom on average, and a compound carries its elements' errors in proportion.", "The states at the Fermi level are averaged over about 0.1 eV.", "Our list of phases has no other structure of this formula, so none was compared.", "r²SCAN puts the magnetic metals Cr, Fe and Co too low in energy beside many of their compounds, so one that has been made can seem unstable, most of all where that element is among its competing phases. In our tests, the formation energies of CoSb, Co₂P, Zr₂Co, HfCo₂, FeGe, FeSi and Cr₃Si lay about 0.1 to 0.2 eV per atom above measured ones, but those of Pt's alloys with Cr or Fe (CrPt₃, FePt, FePt₃ and Fe₃Pt) lay about as far below.", "r²SCAN can give a metal moments that are too large, or that the real one lacks, and can choose the wrong order."], "structure": {"cell": {"a": 3.825, "b": 3.836, "c": 3.955}, "sites": [["Nb", "1a", 0, 0, 0], ["Fe", "1d", 0.5, 0, 0.5], ["Rh", "1f", 0.5, 0.5, 0], ["Pt", "1g", 0, 0.5, 0.5]], "relaxed_in": "r²SCAN", "before_relaxation": {"source": "a calculated one from the Alexandria database", "space_group": "Pmmm", "cell": {"a": 3.836, "b": 3.88, "c": 3.955}, "sites": [["Nb", "1a", 0, 0, 0], ["Fe", "1d", 0.5, 0, 0.5], ["Rh", "1f", 0.5, 0.5, 0], ["Pt", "1g", 0, 0.5, 0.5]]}}, "values": {"formation_energy_eV_per_atom": -0.483, "energy_above_hull_meV_per_atom": 27, "cohesive_energy_eV_per_atom": 6.04, "band_gap_eV": 0.0, "states_at_fermi_level_per_eV_per_atom": 0.34, "unenhanced_sommerfeld_coefficient_mJ_per_K2_per_mol_of_atoms": 0.8, "density_g_per_cm3": 12.78, "volume_Å3_per_atom": 14.51, "magnetic_order": "ferrimagnetic", "kind_of_order_is_decided_in_this_method": true, "net_moment_μB_per_formula_unit": 1.89, "formation_energy_with_spin_orbit_eV_per_atom": -0.48, "band_gap_with_spin_orbit_eV": 0.0, "states_at_fermi_level_with_spin_orbit_per_eV_per_atom": 0.34, "dimensions_of_bonding": 3, "is_polar": false, "nearest_neighbours_Å": {"Fe–Pt": 2.71, "Nb–Rh": 2.71}, "neighbours": {"Nb": "4 Rh at 2.71 Å, 4 Fe at 2.75 Å and 4 Pt at 2.76 Å [cuboctahedron]", "Fe": "4 Pt at 2.71 Å, 4 Nb at 2.75 Å and 4 Rh at 2.76 Å [cuboctahedron]", "Rh": "4 Nb at 2.71 Å, 4 Pt at 2.75 Å and 4 Fe at 2.76 Å [cuboctahedron]", "Pt": "4 Fe at 2.71 Å, 4 Rh at 2.75 Å and 4 Nb at 2.76 Å [cuboctahedron]"}, "shortest_distances_of_other_pairs_Å": {"Nb–Nb": 3.83, "Fe–Fe": 3.83, "Rh–Rh": 3.83, "Pt–Pt": 3.83}, "lowest_mixture_of_other_formulas": [{"formula": "NbRh3", "space_group": "P6_3/mmc", "share_of_atoms": 0.333, "formation_energy_eV_per_atom": -0.582, "structure_is_from": "the Materials Project"}, {"formula": "Fe8Pt", "space_group": "R-3", "share_of_atoms": 0.281, "formation_energy_eV_per_atom": -0.118, "structure_is_from": "our own calculations"}, {"formula": "NbPt", "space_group": "P4/mmm", "share_of_atoms": 0.229, "formation_energy_eV_per_atom": -0.71, "structure_is_by_analogy": true}, {"formula": "NbPt2", "space_group": "Immm", "share_of_atoms": 0.156, "formation_energy_eV_per_atom": -0.77, "structure_is_from": "the Materials Project"}], "energy_above_that_mixture_meV_per_atom": 27}, "notes_on_the_results": {"notes": ["The formation energy is relative to bcc Nb, ferromagnetic bcc Fe, fcc Rh and fcc Pt."]}, "run_times": {"relaxation_and_ground_state": ["The learned potential PET-OMat, first guess at the structure, which DFT may not use (4 atoms): 8 s on 4 vCPUs (Intel Xeon).", "r²SCAN single point, 2 runs (4 atoms, spin-polarised): 12 s (150 k-points) and 22 s (700 k-points, light settings) on 4 vCPUs (AMD EPYC).", "r²SCAN relaxation, 5 runs (spin-polarised): from 9 s (4 atoms, 640 k-points, 5 steps) to 25 s (4 atoms, 3,456 k-points, 5 steps) on 16 vCPUs (AMD EPYC), summing to 89 s.", "r²SCAN single point, 15 runs (light settings): from 8 s (4 atoms, 700 k-points, spin-polarised) to 24 s (8 atoms, 350 k-points, spin-polarised) on 4 vCPUs (AMD EPYC), summing to 3.8 min.", "r²SCAN single point, 2 runs (spin-polarised): 16 s (16 atoms, 196 k-points, light settings) and 18 s (8 atoms, 800 k-points) on 16 vCPUs (AMD EPYC).", "r²SCAN single point with band energies (4 atoms, 3,456 k-points, bands at 559 k-points, spin-polarised): 21 s on 16 vCPUs (AMD EPYC).", "r²SCAN single point with density of states (4 atoms, 2,662 k-points, spin-polarised): 12 s on 16 vCPUs (AMD EPYC).", "r²SCAN+SOC single point with density of states (4 atoms, 2,662 k-points): 39 s on 16 vCPUs (AMD EPYC).", "Together these used 70 vCPU-minutes."]}}